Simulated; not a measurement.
{"compound": "Cu(C8H13N2)2", "formula": "C16H26CuN4", "g_per_mol": 338.0, "ligands_with_charges_guessed_from_their_bond_lengths": {"C8H13N2": "CN=C(C)C=C1CCC[N-]1, bound by 2 N"}, "crystal": "The start is a measured structure (at 173 K, Park and Marshall, 2005, doi:10.1021/ja051158s; COD 4119098). Some of its sites were disordered, and only one of each was kept. As it's used here, it's in Pbca and is made of molecules, with 8 C16H26CuN4 in a primitive cell.", "method": "Plane-wave PAW DFT in VASP 6.6.1, at 520 eV, without spin–orbit coupling. rev-vdW-DF2 relaxed the crystal, with its cell and in its starting symmetry unless a mode at Γ proved clearly unstable, and the free molecule. r²SCAN-D4, r²SCAN+rVV10 and, in all but the dearest crystals, PBE0-D4 are single points on those structures. The compound is taken to stay this crystal and to evaporate whole: melting, other crystal forms, the loss of a ligand and decomposition weren't calculated, so a value doesn't show that it can be sublimed. Each molecule is in a cube that keeps it over 9 Å from its images, with a dipole correction. The crystal's k-mesh is 2×1×1 for its energies, in a primitive cell of 10.6×14.9×20.2 Å, and repeats over at least 10.5 Å for its relaxation. PBE0's exact exchange is cut off at 7 Å in both phases. No larger or smaller molecule was tried in the vapour. Its vibrations weren't calculated, so it has no vapour pressure, and the crystal's stability is untested.", "known_errors": ["In a check against measurements, rev-vdW-DF2 met our marks for enthalpies and temperatures, but missed our mark for changes between like compounds. They're mostly halides, carbonyls, cyclopentadienyls and β-diketonates, with no amide or alkoxide. Some vibrations, single points and gases' shapes were redone after its first scores.", "On 69 measured crystals the enthalpy's mean error was 13% in rev-vdW-DF2, 13% in r²SCAN-D4, 19% in r²SCAN+rVV10 and 11% in PBE0-D4, with biases of +8%, +3%, +17% and +3%. Part of that is the measurements', as two of one compound differ by 13% on average, in the 39 that have several. In rev-vdW-DF2 the change between 92 like pairs was off by 14 kJ/mol (81% of its mean size), with the right sign in 40 of the 53 changes of 10 kJ/mol or more.", "On 29, the kelvins at which a measured pressure is reached were off by 8%, 12%, 8% and 12%, in that order of methods, and the pressures by a mean 1.0, 1.6, 1.0 and 1.7 powers of ten. For the 16 metal-organics, hypothetical packings included, log10 of the calculated pressure over the measured one averaged +1.2, +1.9, +0.1 and +2.4, and 9 M(acac)3's entropies of sublimation were 12 to 20% too high, which r²SCAN+rVV10's high enthalpies offset.", "Hypothetical packings were off by 24% in 25 enthalpies and 15% in 6 temperatures, in rev-vdW-DF2. The worst temperature, ZrBr4's, was off by -44%.", "A second DFT program, our DFT code, repeated 44 early crystals' static energies on the same structures. It differed by a mean 1.5% in r²SCAN+rVV10, but was always lower in rev-vdW-DF2: by 4 to 7% for compounds with carbon, and by up to 18% for halides.", "In small crystals, 680 eV (six tested) or finer grids (five) moved the static energies by 0.6% at most. Another 3 Å on the least vacuum and the mesh's least repeat (eleven) moved them by up to 0.3%, or 2% in SbI3. A larger cell for the vibrations moved six crystals' entropies by up to 1.6%, and their lowest optical modes by up to 7%, but in 39 whose first cell had forces of over 0.04 eV/Å it moved the entropy by up to 6%, and in 17 of those a low mode by 10 to 58%. ", "For a random 30 early molecules of over 35 atoms, a longer search of the gas's shapes, from another seed, gained at most 0.6 kJ/mol (0.3% of the static energy). "], "spin": {"net_unpaired_electrons": "1", "about": "The lowest that was found in r²SCAN, for the molecule in its starting shape. It's held in both phases, with the crystal's molecules parallel.", "others_in_kJ_per_mol_above_it": {"3": 252}}, "sublimation": [{"change": "Cu(C8H13N2)2, crystal → Cu(C8H13N2)2, gas", "static_energy_kJ_per_mol": {"rev-vdW-DF2": 143.9, "r²SCAN-D4": 135.2, "r²SCAN+rVV10": 151.1, "PBE0-D4": 127.8, "range": "23.3 kJ/mol, 17% of their mean size"}, "enthalpy_at_298_K_kJ_per_mol_guessed_as_2RT_less": {"rev-vdW-DF2": 138.9, "r²SCAN-D4": 130.2, "r²SCAN+rVV10": 146.1, "PBE0-D4": 122.9, "range": "23.2 kJ/mol, 17% of their mean size"}}], "parts_of_the_first_static_energy_kJ_per_mol": {"parting_the_rigid_molecules_in_rev-vdW-DF2": 147.7, "their_relaxing_in_the_gas_in_rev-vdW-DF2": -3.8, "the_D4_term_of_r²SCAN-D4": 85.9, "the_D4_term_of_PBE0-D4": 140.6}, "in_rev-vdW-DF2": {"mean_bonds_Å": {"measured": {"Cu–N": 1.959}, "relaxed_crystal": {"Cu–N": 1.962}, "gas": {"Cu–N": 1.956}}, "crystal": {"density_g_per_cm3": 1.412, "short_contacts_between_molecules_Å": {"H···H": 2.07, "C···H": 2.71, "C···C": 3.29, "Cu···C": 3.81}, "space_group": "Pbca", "hall_symbol": "-P 2ac 2ab", "cell_Å_and_degrees": [10.612, 20.156, 14.861, 90.0, 90.0, 90.0], "fractional_sites": "Cu 0.6006 0.6301 0.3500; N 0.5253 0.5632 0.2684; N 0.6957 0.6866 0.2646; N 0.6529 0.5653 0.4392; N 0.5478 0.7039 0.4253; C 0.5853 0.4676 0.3566; C 0.6661 0.7892 0.3460; C 0.5261 0.4979 0.2820; C 0.7161 0.7514 0.2744; C 0.6416 0.5001 0.4297; C 0.5859 0.7661 0.4140; C 0.4581 0.4525 0.2172; C 0.7978 0.7879 0.2072; C 0.4674 0.5879 0.1857; C 0.7481 0.6540 0.1855; C 0.6941 0.4634 0.5107; C 0.5253 0.8124 0.4820; C 0.7078 0.5812 0.5274; C 0.4599 0.6993 0.5016; C 0.7745 0.5170 0.5565; C 0.4742 0.7647 0.5539; H 0.5842 0.4134 0.3587; H 0.6904 0.8418 0.3477; H 0.3559 0.4636 0.2163; H 0.4703 0.4002 0.2363; H 0.4913 0.4586 0.1473; H 0.7628 0.7812 0.1378; H 0.8954 0.7689 0.2084; H 0.8000 0.8413 0.2221; H 0.3674 0.5732 0.1795; H 0.4710 0.6423 0.1857; H 0.5167 0.5700 0.1247; H 0.8505 0.6625 0.1788; H 0.7032 0.6711 0.1225; H 0.7330 0.6002 0.1909; H 0.6154 0.4474 0.5545; H 0.7469 0.4186 0.4912; H 0.5917 0.8498 0.5079; H 0.4487 0.8400 0.4481; H 0.6326 0.5942 0.5760; H 0.7708 0.6244 0.5215; H 0.4806 0.6550 0.5423; H 0.3625 0.6933 0.4761; H 0.8712 0.5163 0.5288; H 0.7803 0.5116 0.6301; H 0.3848 0.7810 0.5841; H 0.5433 0.7584 0.6088"}, "gas": {"Cu(C8H13N2)2": {"search": "The learned potential OrbMol-v2 relaxed 16 shaken starts, with any groups turned, and no other isomer tried. DFT relaxed the shape that it has in the crystal's start, and the potential's lowest. They ended within 0.3 kJ/mol.", "ligand_atoms_at_bonding_distance": "Cu has 4 N", "dipole_D_in_r²SCAN": 0.13, "structure_Å": "Cu 0.204 -0.001 0.003; N 1.704 -0.694 -1.066; N 0.944 -0.223 1.826; N -1.163 -0.954 -0.995; N -0.602 1.721 0.362; C 0.372 -2.144 -2.461; C 0.087 1.861 2.692; C 1.603 -1.604 -2.032; C 0.806 0.654 2.818; C -0.898 -1.813 -1.973; C -0.559 2.330 1.541; C 2.852 -2.106 -2.724; C 1.433 0.368 4.165; C 3.032 -0.221 -0.690; C 1.726 -1.429 2.070; C -2.175 -2.404 -2.546; C -1.287 3.664 1.498; C -2.616 -0.812 -0.824; C -1.334 2.545 -0.609; C -3.202 -2.087 -1.450; C -2.160 3.520 0.244; H 0.410 -2.890 -3.256; H 0.022 2.493 3.579; H 3.401 -1.278 -3.201; H 2.602 -2.843 -3.496; H 3.546 -2.575 -2.007; H 1.238 1.186 4.869; H 2.524 0.236 4.078; H 1.035 -0.564 4.599; H 3.540 0.277 -1.537; H 2.933 0.514 0.119; H 3.697 -1.032 -0.336; H 1.316 -2.018 2.911; H 2.788 -1.215 2.303; H 1.697 -2.062 1.174; H -2.424 -1.884 -3.490; H -2.077 -3.475 -2.778; H -1.851 3.865 2.421; H -0.547 4.478 1.380; H -2.978 0.087 -1.364; H -2.868 -0.679 0.239; H -1.942 1.917 -1.277; H -0.609 3.086 -1.249; H -3.214 -2.896 -0.702; H -4.225 -1.951 -1.827; H -2.367 4.472 -0.264; H -3.124 3.055 0.510"}}}, "run_times": ["r²SCAN single point on a molecule, to choose its spin, in VASP, 2 runs (47 atoms): 118 to 159 s each on 16 vCPUs (Intel Xeon).", "rev-vdW-DF2 relaxation of a crystal and its cell in VASP (376 atoms): 6,657 s on 32 vCPUs (Intel Xeon).", "single points on a crystal, up to r²SCAN+rVV10, in VASP (376 atoms): 4,508 s on 32 vCPUs (AMD EPYC).", "single points on a crystal, up to PBE0, in VASP (376 atoms): 28,398 s on 32 vCPUs (Intel Xeon).", "rev-vdW-DF2 single point on a molecule in its crystal's shape, in VASP (47 atoms): 351 s on 16 vCPUs (AMD EPYC).", "a search of a molecule's shapes, with the learned potential OrbMol-v2 (47 atoms): 62 s on 8 vCPUs (AMD EPYC).", "rev-vdW-DF2 relaxation of a molecule in VASP, 2 runs (47 atoms): 781 to 950 s each on 16 vCPUs (AMD EPYC).", "single points on a molecule, up to r²SCAN+rVV10, in VASP (47 atoms): 2,084 s on 16 vCPUs (AMD EPYC).", "single points on a molecule, up to PBE0, in VASP (47 atoms): 2,238 s on 16 vCPUs (AMD EPYC)."]}